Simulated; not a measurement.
{"formula": "HfZrAg", "space_group": "I4mm", "property": "relaxed structure and formation energy", "method": {"name": "r²SCAN", "program": "dft", "known_error": "On alloys and other crystals with few anions or none in our tests, it missed measured formation enthalpies by 0.05 eV per atom and volumes by 1.5% on average. Its competing phases and elements may have used any of our builds. Put on one zero, their energies agreed within 0.13 meV per atom in nine of ten, but about one magnetic run in fifty ended in another state."}, "notes": ["A learned potential took the relaxation's first steps, and DFT finished it. No distortion of lower symmetry was looked for, except any that an order of spins or orbitals brings, so the crystal may be unstable against one.", "The values with spin–orbit coupling rest on a further run, with no atom moved. All the others leave it out.", "The hull is built from a list of measured and predicted phases of these elements, in the same method. Most of those were relaxed by a learned potential and then loosely by DFT, which in a few left the potential's cell as it was.", "In our tests the cohesive energies of 22 transition metals missed by 0.4 eV per atom on average, and a compound carries its elements' errors in proportion.", "The states at the Fermi level are averaged over about 0.1 eV.", "The formation energy is relative to hcp Hf, ω-Zr (lower in r²SCAN than its usual form) and fcc Ag.", "Our list of phases has no other structure of this formula, so none was compared."], "values": {"formation_energy_eV_per_atom": -0.103, "energy_above_hull_meV_per_atom": 0, "cohesive_energy_eV_per_atom": 5.08, "band_gap_eV": 0.0, "states_at_fermi_level_per_eV_per_atom": 0.42, "unenhanced_sommerfeld_coefficient_mJ_per_K2_per_mol_of_atoms": 0.99, "density_g_per_cm3": 10.01, "volume_Å3_per_atom": 20.88, "magnetic_order": "none", "formation_energy_with_spin_orbit_eV_per_atom": -0.105, "band_gap_with_spin_orbit_eV": 0.0, "states_at_fermi_level_with_spin_orbit_per_eV_per_atom": 0.42, "dimensions_of_bonding": 3, "is_polar": true, "nearest_neighbours_Å": {"Hf–Ag": 2.97, "Zr–Ag": 3.06}, "neighbours": {"Hf": "4 Ag at 2.97 Å, 4 Zr at 3.08 Å and 4 Hf at 3.24 Å [cuboctahedron]", "Zr": "4 Ag at 3.06 Å, 4 Hf at 3.08 Å and 4 Zr at 3.24 Å [cuboctahedron]", "Ag": "4 Hf at 2.97 Å, 4 Zr at 3.06 Å and 4 Ag at 3.24 Å [cuboctahedron]"}, "lowest_mixture_of_other_formulas": [{"formula": "HfZr3Ag2", "space_group": "P4mm", "share_of_atoms": 0.5, "formation_energy_eV_per_atom": -0.1, "structure_is_by_analogy": true}, {"formula": "Hf3ZrAg2", "space_group": "P4mm", "share_of_atoms": 0.5, "formation_energy_eV_per_atom": -0.104, "structure_is_from": "OQMD"}], "energy_above_that_mixture_meV_per_atom": -2}, "structure": {"cell": {"a": 3.235, "c": 11.969}, "sites": [["Hf", "2a", 0, 0, 0], ["Zr", "2a", 0, 0, 0.3274], ["Ag", "2a", 0, 0, 0.658]], "relaxed_in": "r²SCAN", "before_relaxation": {"source": "a calculated one from the Open Quantum Materials Database", "space_group": "I4mm", "cell": {"a": 3.234, "c": 12.065}, "sites": [["Hf", "2a", 0, 0, 0], ["Zr", "2a", 0, 0, 0.3294], ["Ag", "2a", 0, 0, 0.6595]]}}, "notes_on_the_results": {"notes": ["The relaxed crystal is itself among the listed phases, one from OQMD.", "No lower state came from starting with parallel or opposed spins."]}, "run_times": {"relaxation_and_ground_state": ["The learned potential PET-MAD, first guess at the structure, which DFT may not use (3 atoms): 20 s on 4 vCPUs (AMD EPYC).", "r²SCAN single point, 9 runs: from 9 s (3 atoms, 512 k-points, light settings) to 63 s (6 atoms, 288 k-points, spin-polarised, light settings) on 4 vCPUs (Intel Xeon), summing to 3.5 min.", "r²SCAN relaxation (3 atoms, 576 k-points, 5 steps): 18 s on 4 vCPUs (Intel Xeon).", "r²SCAN relaxation (3 atoms, 3,456 k-points, 6 steps): 9 s on 16 vCPUs (AMD EPYC).", "r²SCAN single point with band energies (3 atoms, 800 k-points, bands at 278 k-points): 26 s on 4 vCPUs (Intel Xeon).", "r²SCAN single point with density of states (3 atoms, 3,087 k-points): 27 s on 4 vCPUs (Intel Xeon).", "r²SCAN+SOC single point with density of states (3 atoms, 3,087 k-points): 17 s on 16 vCPUs (AMD EPYC).", "Together these used 27 vCPU-minutes."]}}